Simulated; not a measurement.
{"formula": "K6Ti2OS6", "space_group": "P2_1/c", "property": "band gap", "method": {"name": "HSE06, without phonons or spin–orbit coupling, but for the values that name the coupling", "program": "dft", "known_error": "In our tests on 25 oxides of early transition metals to which it gave 2 to 4 eV, HSE06 missed the measured gap, mostly an edge of absorption, by 0.4 eV on average, and was usually too wide."}, "notes": ["Coordinates of k are in the reciprocal axes of the conventional cell."], "structure": {"cell": {"a": 13.235, "b": 10.273, "c": 12.882, "beta": 105.29}, "sites": [["K", "4e", 0.0086, 0.1591, 0.3978], ["K", "4e", 0.0841, 0.0223, 0.1623], ["K", "4e", 0.2011, 0.7403, 0.4371], ["K", "4e", 0.2847, 0.2171, 0.5858], ["K", "4e", 0.4059, 0.5464, 0.8269], ["K", "4e", 0.4683, 0.1702, 0.8971], ["Ti", "4e", 0.1806, 0.1311, 0.7953], ["Ti", "4e", 0.3397, 0.6071, 0.2173], ["O", "4e", 0.2872, 0.045, 0.7576], ["S", "4e", 0.0345, 0.1462, 0.6557], ["S", "4e", 0.145, 0.0549, 0.9456], ["S", "4e", 0.2218, 0.7302, 0.6966], ["S", "4e", 0.2456, 0.1689, 0.3353], ["S", "4e", 0.3764, 0.5715, 0.0601], ["S", "4e", 0.492, 0.6498, 0.3424]], "relaxed_in": "r²SCAN+rVV10", "starting_structure": "a measured one from the Crystallography Open Database"}, "values": {"band_gap_eV": 3.65, "gap_type": "direct", "valence_top_at": "Γ", "conduction_bottom_at": "Γ", "least_direct_gap_eV": 3.65, "band_gap_with_spin_orbit_eV": 3.65}, "ground_state": {"method": "r²SCAN+rVV10", "program": "dft", "energy_above_hull_meV_per_atom": 0, "band_gap_eV": 2.83, "magnetic_order": "none"}, "notes_on_the_results": {"notes": ["The valence bands are as high at a point near k = (0.06, 0.28, 0.08), to within 0.01 eV.", "Spin–orbit coupling doesn't change the gap in r²SCAN on this structure, and so is taken not to change HSE06's."]}, "run_times": {"this_property": ["HSE06 single point with band energies (60 atoms, 4 k-points, bands at 5 k-points): 97 s on 32 vCPUs (Intel Xeon).", "r²SCAN single point, 2 runs (60 atoms): 13 s (8 k-points) and 39 s (24 k-points) on 16 vCPUs (Intel Xeon).", "r²SCAN single point with band energies, 2 runs (60 atoms, 8 k-points): 48 s (bands at 14 k-points) and 2.0 min (bands at 39 k-points) on 16 vCPUs (Intel Xeon).", "r²SCAN+SOC single point with band energies (60 atoms, 8 k-points, with a search for the band edges over many further k-points): 55 s on 16 vCPUs (AMD EPYC).", "Together these used 2.1 vCPU-hours.", "Of these, the runs added for a study of the band edges with spin–orbit coupling (methods run: r²SCAN, r²SCAN+SOC) used 73 vCPU-minutes.", "A calculation may also rest on runs that weren't added for it."]}}